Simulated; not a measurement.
{"formula": "CrPt2Si3", "space_group": "Pmc2_1", "property": "orbital make-up of the electronic states", "method": {"name": "r²SCAN, with Löwdin's projections of the states", "program": "our DFT code", "known_error": "In our tests on 61 crystals, our DFT code and VASP agreed within 0.05 eV on a centre and 1 point on a share nine times in ten, but another choice of orbitals often changes a share by 10 to 60% of itself, and typically moves a centre by 0.1 eV, or by 0.3 for an early metal's d and 0.7 for a metal's p."}, "notes": ["Our DFT code projects the states on free atoms' orbitals, made orthogonal by Löwdin's method, and our own script averages over energy, so counts and shares are approximate.", "A shell's centre is the mean energy of the middle 80% of its filled states, over all its element's atoms, and its marks are the means around their 10% and 90% points. Its count includes its share of the bonds, so a formally empty shell has one too.", "Energies are from the Fermi level, and states are counted down to −12 eV, or −17 for Cr 3d and Si 3p. A shell may have gaps between its marks, so its centre is a mean and needn't be a level. Weight in a distant band can pull a mark far out, and the centre too.", "Densities of states are of both spins, and are converged to about 5%, except beside narrow peaks and in dips. Those at the Fermi level are averaged over about 0.1 eV, so beside a steep edge they take in its tail.", "The rest of the states lies in shells that aren't named, such as most elements' outer s, or in no orbital, as between the atoms. Most metals' empty p shells aren't projected on, so their neighbours' counts and shares take in part of that weight.", "These states are calculated without spin–orbit coupling, which would split Pt 5d.", "The remaining notes are on the crystal's structure and ground state.", "r²SCAN puts the magnetic metals Cr, Fe and Co too low in energy beside many of their compounds, so one that has been made can seem unstable, most of all where that element is among its competing phases.", "r²SCAN can give a metal moments that are too large, or that the real one lacks, and can choose the wrong order."], "structure": {"cell": {"a": 3.424, "b": 8.981, "c": 5.424}, "sites": [["Cr", "2a", 0, 0.1081, 0], ["Pt", "2a", 0, 0.2015, 0.4976], ["Pt", "2b", 0.5, 0.4663, 0.5014], ["Si", "2a", 0, 0.3671, 0.1558], ["Si", "2b", 0.5, 0.0482, 0.3119], ["Si", "2b", 0.5, 0.2711, 0.8221]], "relaxed_in": "r²SCAN", "starting_structure": "a guess, made by putting other elements into another crystal's structure, and relaxing or resizing it with learned potentials"}, "values": {"filled_shells": {"Cr 3d": {"electrons_per_atom": 5.5, "centre_eV": -2.29, "lower_mark_eV": -5.9, "upper_mark_eV": -0.8}, "Pt 5d": {"electrons_per_atom": 8.9, "centre_eV": -4.76, "lower_mark_eV": -7.3, "upper_mark_eV": -2.3}, "Si 3p": {"electrons_per_atom": 2.7, "centre_eV": -4.89, "lower_mark_eV": -9.1, "upper_mark_eV": -1.5}}, "states_at_the_fermi_level_per_eV_per_atom": 0.12, "mean_states_per_eV_per_atom_in_ranges_from_the_fermi_level": {"−1.5 to 0 eV": 0.4, "−0.3 to 0 eV": 0.13, "0 to 0.3 eV": 0.12, "0 to 1.5 eV": 0.41}, "shares_at_the_fermi_level_percent": {"Cr 3d": 37, "Si 3p": 31, "Pt 5d": 18, "the rest": 14}, "states_at_the_fermi_level_per_eV_per_atom_of_its_element": {"Cr 3d": 0.26, "Pt 5d": 0.064, "Si 3p": 0.075}}, "ground_state": {"method": "r²SCAN", "program": "our DFT code", "energy_above_hull_meV_per_atom": 25, "magnetic_order": "antiferromagnetic"}, "notes_on_the_results": {"notes": ["Within 1.5 eV of the Fermi level the density of states, per eV and atom and averaged over about 0.1 eV, is highest (0.76) at +0.70 eV. It stays above half of that from +0.43 to +1.28 eV. Within 1.5 eV of the Fermi level it is lowest (0.12) at the Fermi level."]}, "run_times": {"this_property": ["Our DFT code, r²SCAN single point with density of states (24 atoms, 140 k-points, 960-point k-mesh for the density of states, spin-polarised): 3.3 min on 16 vCPUs (AMD EPYC)."]}}